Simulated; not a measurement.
{"formula": "ZrCrSi", "space_group": "P4/nmm", "property": "Bader charges", "method": {"name": "r²SCAN, with Bader's analysis of the density", "program": "our DFT code", "known_error": "In our tests on over 100 crystals, our DFT code's and VASP's mean charges of an element differed by 0.01 e in the median, and by about 0.3 e at most, in perchlorates, where our DFT code's match a calculation with all the electrons."}, "notes": ["A Bader charge is not an oxidation state: in a salt it's usually smaller, and in an alloy it also counts how the atoms share the space.", "Our own script averages the atoms' charges, and gives any maximum of the density on a bond between two like atoms of a non-metal or metalloid to those atoms.", "Electrons between the atoms, as in an electride, count as an atom's unless the density has a maximum there.", "The remaining notes are on the crystal's structure and ground state.", "r²SCAN can give a metal moments that are too large, or that the real one lacks, and can choose the wrong order.", "r²SCAN's large moments on Cr made several metals' volumes over 5% too large in our tests."], "structure": {"origin_choice": 2, "cell": {"a": 3.753, "c": 7.061}, "sites": [["Zr", "2c", 0.25, 0.25, 0.354], ["Cr", "2a", 0.75, 0.25, 0], ["Si", "2c", 0.25, 0.25, 0.7516]], "relaxed_in": "r²SCAN", "starting_structure": "a calculated one from the Alexandria database"}, "values": {"mean_charges_e": {"Zr": 1.37, "Cr": 0.36, "Si": -1.73}, "mean_basin_volumes_Å3": {"Zr": 15.3, "Cr": 12.8, "Si": 21.7}}, "ground_state": {"method": "r²SCAN", "program": "our DFT code", "energy_above_hull_meV_per_atom": 0, "magnetic_order": "antiferromagnetic"}, "notes_on_the_results": {"notes": ["The remaining notes are on the crystal's structure and ground state.", "The crystal's relaxation began in space group Pmmn with 6 atoms in the primitive cell, and ended within 0.03 Å of the higher symmetry of space group P4/nmm."]}, "run_times": {"this_property": ["Our DFT code, r²SCAN single point with Bader charges (12 atoms, 484 k-points, spin-polarised): 8 s on 16 vCPUs (AMD EPYC)."]}}